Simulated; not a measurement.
{"formula": "ScPd5Ga", "space_group": "P4/mmm", "property": "relaxed structure and formation energy", "method": {"name": "r²SCAN", "program": "dft", "known_error": "On alloys and other crystals with few anions or none in our tests, it missed measured formation enthalpies by 0.05 eV per atom and volumes by 1.5% on average. Its competing phases and elements may have used any of our builds. Put on one zero, their energies agreed within 0.13 meV per atom in nine of ten, but about one magnetic run in fifty ended in another state."}, "notes": ["A learned potential took the relaxation's first steps, and DFT finished it. No distortion of lower symmetry was looked for, except any that an order of spins or orbitals brings, so the crystal may be unstable against one.", "The hull is built from a list of measured and predicted phases of these elements, in the same method. Most of those were relaxed by a learned potential and then loosely by DFT, which in a few left the potential's cell as it was.", "In our tests the cohesive energies of 22 transition metals missed by 0.4 eV per atom on average, and a compound carries its elements' errors in proportion.", "The states at the Fermi level are averaged over about 0.1 eV.", "A label such as Pd1 counts that element's sites, in the structure's order.", "The formation energy is relative to hcp Sc (ferromagnetic in r²SCAN, unlike the real metal; the moments lower that metal by about 40 meV per Sc atom), fcc Pd (ferromagnetic in r²SCAN, unlike the real metal; the moments lower that metal by about 10 meV per Pd atom) and α-Ga.", "Our list of phases has no other structure of this formula, so none was compared."], "values": {"formation_energy_eV_per_atom": -0.725, "energy_above_hull_meV_per_atom": 47, "cohesive_energy_eV_per_atom": 4.63, "band_gap_eV": 0.0, "states_at_fermi_level_per_eV_per_atom": 0.37, "unenhanced_sommerfeld_coefficient_mJ_per_K2_per_mol_of_atoms": 0.88, "density_g_per_cm3": 9.59, "volume_Å3_per_atom": 16.0, "magnetic_order": "none", "dimensions_of_bonding": 3, "is_polar": false, "nearest_neighbours_Å": {"Pd–Ga": 2.51, "Pd–Pd": 2.81, "Sc–Pd": 2.81}, "neighbours": {"Sc": "12 Pd (8 at 2.81 and 4 at 2.84 Å) [cuboctahedron]", "Pd1": "8 Pd at 2.81 Å and 4 Sc at 2.84 Å [cuboctahedron]", "Pd2": "2 Ga at 2.51 Å (106° apart), 2 Sc at 2.81 Å and 7 Pd (2 at 2.81, 4 at 2.84 and 1 at 3.01 Å)", "Ga": "8 Pd at 2.51 Å [cube]"}, "lowest_mixture_of_other_formulas": [{"formula": "ScPd3", "space_group": "Pm-3m", "share_of_atoms": 0.571, "formation_energy_eV_per_atom": -0.867, "structure_is_from": "the Materials Project"}, {"formula": "Pd2Ga", "space_group": "Pnma", "share_of_atoms": 0.429, "formation_energy_eV_per_atom": -0.645, "structure_is_from": "the Materials Project"}], "energy_above_that_mixture_meV_per_atom": 47}, "structure": {"cell": {"a": 4.018, "c": 6.938}, "sites": [["Sc", "1a", 0, 0, 0], ["Pd", "1c", 0.5, 0.5, 0], ["Pd", "4i", 0, 0.5, 0.2831], ["Ga", "1d", 0.5, 0.5, 0.5]], "relaxed_in": "r²SCAN", "before_relaxation": {"source": "a calculated one from the Alexandria database", "space_group": "P4/mmm", "cell": {"a": 4.05, "c": 7.017}, "sites": [["Sc", "1a", 0, 0, 0], ["Pd", "1c", 0.5, 0.5, 0], ["Pd", "4i", 0, 0.5, 0.2828], ["Ga", "1d", 0.5, 0.5, 0.5]]}}, "notes_on_the_results": {"notes": ["No lower state came from starting with parallel spins."]}, "run_times": {"relaxation_and_ground_state": ["The learned potential PET-MAD, first guess at the structure, which DFT may not use (7 atoms): 11 s on 4 vCPUs (AMD EPYC).", "r²SCAN single point, 5 runs (7 atoms): from 8 s (294 k-points, light settings) to 15 s (720 k-points) on 4 vCPUs (AMD EPYC), summing to 57 s.", "r²SCAN relaxation (7 atoms, 384 k-points, 5 steps): 20 s on 4 vCPUs (AMD EPYC).", "r²SCAN single point with band energies (7 atoms, 384 k-points, bands at 193 k-points): 16 s on 4 vCPUs (AMD EPYC).", "Together these used 6.9 vCPU-minutes."]}}